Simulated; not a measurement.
{"formula": "Na2Sr(CO3)2", "space_group": "R-3", "property": "relaxed structure and formation energy", "method": {"name": "r²SCAN", "program": "dft", "known_error": "On oxides and halides in our tests, it missed measured formation enthalpies by 0.07 eV per atom and volumes by 1% on average. Its competing phases and elements may have used any of our builds. Put on one zero, their energies agreed within 0.13 meV per atom in nine of ten, but about one magnetic run in fifty ended in another state."}, "notes": ["A learned potential took the relaxation's first steps, and DFT finished it. No distortion of lower symmetry was looked for, except any that an order of spins or orbitals brings, so the crystal may be unstable against one.", "The hull is built from a list of measured and predicted phases of these elements, in the same method. Most of those were relaxed by a learned potential and then loosely by DFT, which in a few left the potential's cell as it was.", "Our list of phases has no other structure of this formula, so none was compared.", "The gap in r²SCAN is typically 20 to 30% too narrow, by our tests."], "structure": {"cell": {"a": 5.106, "c": 18.775}, "sites": [["Na", "6c", 0, 0, 0.1847], ["Sr", "3a", 0, 0, 0], ["C", "6c", 0, 0, 0.4232], ["O", "18f", 0.0327, 0.2673, 0.5768]], "relaxed_in": "r²SCAN", "before_relaxation": {"source": "a calculated one, made by putting other elements into a structure from the Materials Project or the Crystallography Open Database and relaxing it with the learned potential PET-OMat", "space_group": "R-3", "cell": {"a": 5.199, "c": 19.002}, "sites": [["Na", "6c", 0, 0, 0.189], ["Sr", "3a", 0, 0, 0], ["C", "6c", 0, 0, 0.4219], ["O", "18f", 0.0343, 0.266, 0.5782]]}}, "values": {"formation_energy_eV_per_atom": -2.107, "energy_above_hull_meV_per_atom": 37, "cohesive_energy_eV_per_atom": 5.4, "band_gap_eV": 4.91, "gap_is_direct": false, "least_direct_gap_eV": 5.32, "density_g_per_cm3": 2.98, "volume_Å3_per_atom": 12.85, "magnetic_order": "none", "dimensions_of_bonding": 3, "is_polar": false, "nearest_neighbours_Å": {"C–O": 1.29, "Na–O": 2.34, "Sr–O": 2.5}, "neighbours": {"Na": "6 O (3 at 2.34 and 3 at 2.56 Å) [NaO₆ octahedron, angles 77 to 104°]", "Sr": "6 O at 2.50 Å [SrO₆ octahedron, angles 79 to 101°]", "C": "3 O at 1.29 Å", "O": "1 C at 1.29 Å, 2 Na at 2.34 and 2.56 Å and 1 Sr at 2.50 Å"}, "shortest_distances_of_other_pairs_Å": {"Na–Na": 3.02, "Na–Sr": 3.47}, "lowest_mixture_of_other_formulas": [{"formula": "Na2CO3", "space_group": "P2_1/c", "share_of_atoms": 0.545, "formation_energy_eV_per_atom": -1.877, "structure_is_by_analogy": true}, {"formula": "SrCO3", "space_group": "Pnma", "share_of_atoms": 0.455, "formation_energy_eV_per_atom": -2.464, "structure_is_from": "the Materials Project"}], "energy_above_that_mixture_meV_per_atom": 37}, "notes_on_the_results": {"notes": ["Through its 6 O, Na shares a face with 1 Sr, edges with 3 Na, and corners with 3 Sr and 6 C. Through its 6 O, Sr shares faces with 2 Na, and corners with 6 Na and 6 C. Through its 3 O, C shares corners with 6 Na and 3 Sr.", "The formation energy is relative to bcc Na, fcc Sr (ferromagnetic in r²SCAN, unlike the real metal; the moments lower that metal by about 8 meV per Sr atom), graphite and O₂ molecules.", "No moments survive from a start with parallel spins.", "The band gap is indirect, from the zone-boundary point k = (0.5, 0, 0.5) to Γ. The least direct gap lies at a point near k = (0, 0.03, 0.15). Here k is in the reciprocal axes of the conventional cell."]}, "run_times": {"relaxation_and_ground_state": ["The learned potential PET-MAD, first guess at the structure, which DFT may not use (11 atoms): 14 s on 4 vCPUs (AMD EPYC).", "r²SCAN single point, 2 runs (11 atoms): 14 s (81 k-points, spin-polarised) and 17 s (320 k-points) on 4 vCPUs (Intel Xeon).", "r²SCAN relaxation (11 atoms, 81 k-points, 6 steps): 15 s on 4 vCPUs (Intel Xeon).", "r²SCAN single point with band energies, 3 runs (11 atoms, 81 k-points): from 9 s (bands at 7 k-points) to 23 s (bands at 89 k-points) on 4 vCPUs (Intel Xeon), summing to 45 s.", "Together these used 7.0 vCPU-minutes."]}}